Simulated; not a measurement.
{"material": "amorphous SiO₂/largely crystalline HfO₂ with an oxide layer of 75% Sr and 25% Lu", "family": "dipole layers between amorphous silica and largely crystalline hafnia", "design": {"dopant": "Sr", "codopant": "Lu", "share": 25}, "added_cations_1e14_per_cm2": {"Lu": 1.81, "Sr": 5.44}, "method": "Learned potentials made this structure. NEP89 quenched the two films, and PET-MAD relaxed them, and then, with every mass set to 25 u, melted the middle of the stack at 5000 K, held it at 3200 K for 4.5 ps, cooled it to 1400 K in 9 ps and then to 100 K, and relaxed it. r²SCAN at 500 eV (PAW, Γ point, dipole correction) then relaxed it for up to 12 steps, towards 0.12 eV/Å. Atoms tagged 0 stayed where the potentials put them, and those tagged 2 moved as one body. The undoped stacks' and crystalline oxides' values were calculated beforehand in the DFT code, with the same PAW files. A threshold shift is the vacuum step of a blank, which is the same stack with a layer of HfO₂, less this stack's.", "check_against_measurements": "This method missed its check: for six elements, differences between mean shifts were 0.32 V off, where 0.25 was allowed and predicting no change gives 0.44. That supports a large change's direction, and not its size. The other quantities are unchecked. No measured shift was compared for Lu. Measured with Sr alone, in other stacks: the most negative of five caps of unknown dose (Kirsch et al., Applied Physics Letters, 2008), whose shifts were 0.25 to 0.6 V in size (Sivasubramani et al., VLSI Symposium 2007).", "limits": "There is no silicon channel, gate metal or fixed charge, and the layer was put at the interface by hand. The potentials have no explicit long-range electrostatics. PET-MAD's energies favour large dipoles more than r²SCAN's do, so it probably exaggerates differences between layers. The slab's free faces can set its gap. The melt's height is fixed by an assumed volume for each oxide, which the added thickness mostly repeats.", "note": "This is one small glass. Its step scatters from glass to glass by 0.6 to 1.2 V, depending on the layer, so only the mean of many is a prediction. A state's shares are as the DFT code divides it among the atoms, and another division would give other shares.", "zero_of_the_shifts": "The blank only adds HfO₂ to HfO₂, which should shift nothing, yet its vacuum step lies 0.26 ± 0.05 V from that of the stack with no layer, for an unknown cause. So the zero of these shifts is unsure by about that much, and those from the blank were mostly more negative than the measured ones.", "threshold_shift_of_all_cells_V": {"mean": -1.041, "standard_error": 0.085, "cells": 128, "mean_from_the_stack_with_no_layer": -0.776}, "r2SCAN": {"vacuum_step_hafnia_less_silica_eV": -1.01, "slab_gap_eV": 3.951, "highest_filled_state_shares": {"O": 0.93, "Si": 0.04, "Hf": 0.0, "Sr": 0.02, "Lu": 0.01}, "lowest_empty_state_shares": {"O": 0.4, "Si": 0.0, "Hf": 0.59, "Sr": 0.0, "Lu": 0.0}, "threshold_shift_V": -0.575, "largest_force_left_eV_per_angstrom": 0.089, "dopants": {"Lu": {"effective_coordination_number": 5.06, "oxygen_bond_angstrom": 2.18, "share_of_its_oxygens_on_Si": 0.7, "share_of_its_oxygens_on_Hf": 0.5}, "Sr": {"effective_coordination_number": 5.43, "oxygen_bond_angstrom": 2.573, "share_of_its_oxygens_on_Si": 0.42, "share_of_its_oxygens_on_Hf": 0.61}}, "Si_O_Si_bridges": 41, "oxygens_on_one_Si": 15, "O_O_bonds": 0}, "structure_from_the_learned_potentials": {"cell_angstrom": [10.5, 10.5, 29.0], "elements": "O O Si O O O O Si O O O Si O O O Si O Si Si O O O O O O O Si O Si Si O O O Si O O Si O Si O Si O O O O Si O O Si O Si O O O O Si O O Si O O Si Si O O Si Si O Si Si O O O Hf O Hf O Hf Hf Hf Hf Hf O O O O O Hf O O O O O O O Hf O Hf O Hf O Hf O O Hf O Hf O Hf O O O Hf O O O O Hf O O O O O Hf O Hf Hf O O O Hf O Hf O O O O Hf O Hf O O O O Sr O Lu Lu Sr O Sr O O O O O Sr O Sr O Sr", "tags": "01110110011110011111010011011001010100000110011000001100011110110000110111122212122222121112121122212221112212111122212212121121121111112222212111111111111111111", "positions_angstrom": [[8.967, 6.445, 8.194], [2.275, 0.428, 16.35], [10.337, 0.084, 12.249], [5.193, 6.768, 9.74], [9.405, 0.626, 8.08], [8.718, 0.314, 12.618], [9.389, 4.774, 10.38], [9.169, 3.607, 6.325], [5.308, 5.463, 5.367], [7.647, 2.55, 11.441], [0.302, 6.243, 12.088], [0.055, 4.759, 11.54], [6.592, 5.127, 11.289], [7.286, 8.563, 7.958], [1.901, 3.538, 7.607], [2.599, 9.334, 16.456], [7.855, 0.214, 10.192], [2.078, 4.152, 9.16], [9.339, 10.447, 9.52], [2.81, 9.59, 9.708], [4.008, 9.13, 7.447], [3.516, 4.986, 9.316], [6.119, 5.39, 7.799], [0.86, 5.498, 8.868], [3.924, 1.463, 11.497], [2.866, 7.995, 12.706], [3.455, 10.267, 8.442], [9.584, 2.381, 15.106], [4.932, 1.533, 12.753], [6.698, 5.622, 6.247], [3.082, 10.198, 5.285], [1.437, 8.421, 15.731], [2.336, 0.606, 7.619], [7.595, 0.931, 11.628], [7.866, 4.524, 5.9], [10.416, 0.418, 10.631], [9.377, 0.523, 6.454], [7.292, 7.122, 5.892], [1.704, 3.716, 6.005], [3.676, 7.601, 5.152], [1.979, 0.696, 6.024], [4.098, 1.336, 14.067], [6.193, 0.536, 12.414], [3.804, 6.419, 7.331], [4.608, 0.813, 8.965], [3.726, 5.498, 15.173], [5.443, 3.044, 10.07], [8.884, 2.026, 6.001], [8.414, 7.812, 8.869], [9.402, 3.874, 7.91], [4.685, 5.792, 8.522], [0.396, 0.261, 5.876], [1.425, 4.198, 10.812], [5.508, 3.117, 12.689], [2.661, 4.949, 5.442], [9.754, 5.168, 8.815], [0.123, 4.007, 5.643], [0.583, 1.245, 13.066], [6.356, 3.546, 11.31], [10.376, 3.748, 12.844], [7.744, 7.334, 10.268], [7.172, 8.71, 6.324], [0.213, 2.57, 13.968], [2.785, 2.681, 9.638], [8.358, 9.813, 5.955], [4.127, 9.036, 5.83], [3.829, 6.07, 5.748], [2.122, 2.226, 5.448], [6.355, 6.725, 10.869], [4.167, 1.996, 9.952], [5.762, 9.239, 5.658], [9.606, 8.835, 9.283], [8.701, 4.057, 18.066], [7.14, 5.277, 18.556], [7.24, 1.539, 19.189], [3.886, 9.453, 22.314], [0.384, 5.572, 23.794], [2.133, 1.616, 23.417], [6.056, 0.465, 17.849], [7.381, 4.209, 22.324], [5.808, 8.025, 19.821], [2.134, 6.868, 23.422], [9.124, 5.619, 21.842], [7.386, 8.017, 23.848], [9.122, 0.368, 21.831], [0.384, 8.014, 23.844], [4.623, 1.103, 19.177], [0.383, 4.206, 22.319], [7.342, 9.322, 20.212], [2.412, 8.943, 18.026], [7.459, 1.184, 16.547], [5.636, 8.338, 22.033], [3.914, 8.674, 20.248], [2.133, 5.618, 21.838], [2.267, 6.079, 19.038], [10.051, 8.269, 16.404], [7.381, 2.764, 23.846], [7.383, 9.455, 22.314], [9.13, 3.092, 22.03], [9.101, 8.438, 19.467], [9.133, 8.338, 22.03], [0.382, 9.454, 22.315], [7.378, 0.322, 23.788], [2.682, 3.399, 17.525], [5.594, 7.487, 16.356], [0.263, 3.665, 20.099], [9.129, 1.618, 23.416], [5.632, 3.092, 22.032], [3.782, 4.875, 18.466], [5.635, 5.62, 21.84], [0.435, 8.958, 20.2], [3.979, 8.86, 15.757], [9.064, 2.765, 19.581], [3.821, 6.031, 16.711], [3.885, 0.319, 23.787], [2.135, 3.089, 22.027], [0.384, 2.762, 23.839], [9.348, 0.904, 16.57], [5.631, 0.369, 21.828], [3.884, 8.013, 23.844], [7.336, 3.935, 20.251], [2.134, 8.339, 22.03], [9.715, 7.062, 14.957], [5.635, 6.868, 23.427], [5.812, 8.899, 17.954], [3.22, 2.159, 15.877], [5.631, 1.614, 23.417], [9.012, 9.55, 17.828], [3.905, 3.758, 20.194], [0.375, 0.321, 23.787], [5.644, 2.601, 19.933], [10.14, 7.187, 18.174], [2.135, 7.941, 19.672], [7.67, 6.935, 19.535], [10.158, 1.646, 18.302], [6.87, 5.93, 16.69], [7.38, 5.572, 23.804], [9.132, 6.869, 23.426], [3.88, 2.761, 23.846], [3.884, 4.205, 22.321], [2.131, 0.366, 21.834], [4.961, 1.547, 16.605], [3.883, 5.571, 23.796], [4.21, 3.939, 15.115], [6.567, 3.344, 15.804], [2.329, 5.625, 14.406], [1.168, 7.335, 13.746], [4.674, 8.382, 13.543], [0.47, 4.873, 17.756], [1.629, 2.884, 14.686], [1.671, 7.861, 10.507], [9.628, 9.906, 15.333], [5.653, 3.812, 18.224], [4.866, 6.478, 14.535], [6.098, 7.622, 12.16], [0.161, 9.056, 12.536], [2.851, 3.756, 12.737], [6.503, 8.491, 15.011], [2.074, 1.843, 19.618], [5.236, 6.322, 18.93], [8.287, 8.322, 13.429]]}, "structure_after_r2SCAN": {"cell_angstrom": [10.5, 10.5, 29.0], "elements": "O O Si O O O O Si O O O Si O O O Si O Si Si O O O O O O O Si O Si Si O O O Si O O Si O Si O Si O O O O Si O O Si O Si O O O O Si O O Si O O Si Si O O Si Si O Si Si O O O Hf O Hf O Hf Hf Hf Hf Hf O O O O O Hf O O O O O O O Hf O Hf O Hf O Hf O O Hf O Hf O Hf O O O Hf O O O O Hf O O O O O Hf O Hf Hf O O O Hf O Hf O O O O Hf O Hf O O O O Sr O Lu Lu Sr O Sr O O O O O Sr O Sr O Sr", "tags": "01110110011110011111010011011001010100000110011000001100011110110000110111122212122222121112121122212221112212111122212212121121121111112222212111111111111111111", "positions_angstrom": [[8.967, 6.445, 8.194], [2.28, 0.454, 16.254], [10.367, 0.057, 12.203], [5.213, 6.766, 9.726], [9.405, 0.626, 8.08], [8.755, 0.329, 12.577], [9.367, 4.764, 10.364], [9.169, 3.607, 6.325], [5.308, 5.463, 5.367], [7.695, 2.543, 11.371], [0.35, 6.166, 12.061], [0.045, 4.699, 11.508], [6.623, 5.132, 11.282], [7.286, 8.563, 7.958], [1.901, 3.538, 7.607], [2.592, 9.359, 16.365], [7.877, 0.17, 10.163], [2.078, 4.147, 9.151], [9.364, 10.431, 9.503], [2.809, 9.578, 9.699], [4.008, 9.13, 7.447], [3.491, 5.033, 9.329], [6.119, 5.39, 7.799], [0.86, 5.498, 8.868], [3.956, 1.504, 11.484], [2.862, 7.905, 12.588], [3.455, 10.267, 8.442], [9.694, 2.34, 15.059], [4.987, 1.537, 12.72], [6.698, 5.622, 6.247], [3.082, 10.198, 5.285], [1.424, 8.447, 15.646], [2.336, 0.606, 7.619], [7.634, 0.923, 11.578], [7.866, 4.524, 5.9], [10.444, 0.418, 10.593], [9.377, 0.523, 6.454], [7.292, 7.122, 5.892], [1.704, 3.716, 6.005], [3.676, 7.601, 5.152], [1.979, 0.696, 6.024], [4.178, 1.299, 14.036], [6.228, 0.535, 12.338], [3.804, 6.419, 7.331], [4.608, 0.813, 8.965], [3.753, 5.514, 15.1], [5.469, 3.067, 10.044], [8.884, 2.026, 6.001], [8.414, 7.812, 8.869], [9.402, 3.874, 7.91], [4.685, 5.792, 8.522], [0.396, 0.261, 5.876], [1.392, 4.116, 10.766], [5.586, 3.108, 12.665], [2.661, 4.949, 5.442], [9.754, 5.168, 8.815], [0.123, 4.007, 5.643], [0.657, 1.184, 13.023], [6.404, 3.545, 11.275], [10.322, 3.669, 12.778], [7.766, 7.337, 10.274], [7.172, 8.71, 6.324], [0.284, 2.526, 13.89], [2.833, 2.699, 9.602], [8.358, 9.813, 5.955], [4.127, 9.036, 5.83], [3.829, 6.07, 5.748], [2.122, 2.226, 5.448], [6.372, 6.724, 10.856], [4.197, 2.011, 9.937], [5.762, 9.239, 5.658], [9.623, 8.821, 9.256], [8.749, 4.104, 17.933], [7.19, 5.324, 18.442], [7.292, 1.592, 19.059], [3.948, 9.505, 22.192], [0.446, 5.624, 23.672], [2.195, 1.669, 23.296], [6.1, 0.492, 17.746], [7.443, 4.261, 22.202], [5.863, 8.056, 19.712], [2.196, 6.921, 23.3], [9.186, 5.672, 21.721], [7.448, 8.069, 23.727], [9.184, 0.421, 21.709], [0.446, 8.067, 23.723], [4.687, 1.136, 19.085], [0.445, 4.258, 22.198], [7.392, 9.364, 20.088], [2.437, 8.975, 17.935], [7.488, 1.196, 16.425], [5.698, 8.391, 21.912], [3.968, 8.709, 20.135], [2.195, 5.67, 21.717], [2.323, 6.127, 18.924], [10.04, 8.26, 16.314], [7.443, 2.816, 23.725], [7.445, 9.507, 22.192], [9.192, 3.145, 21.909], [9.152, 8.457, 19.383], [9.195, 8.391, 21.908], [0.444, 9.506, 22.194], [7.44, 0.374, 23.667], [2.724, 3.428, 17.427], [5.602, 7.522, 16.258], [0.312, 3.706, 19.966], [9.191, 1.67, 23.295], [5.694, 3.144, 21.911], [3.832, 4.913, 18.381], [5.697, 5.673, 21.719], [0.491, 9.004, 20.087], [3.962, 8.874, 15.66], [9.111, 2.811, 19.447], [3.888, 6.047, 16.63], [3.947, 0.371, 23.665], [2.197, 3.142, 21.906], [0.446, 2.814, 23.718], [9.366, 0.875, 16.485], [5.693, 0.422, 21.707], [3.946, 8.066, 23.723], [7.394, 3.984, 20.129], [2.196, 8.392, 21.908], [9.705, 7.039, 14.883], [5.697, 6.92, 23.305], [5.846, 8.923, 17.844], [3.259, 2.179, 15.801], [5.693, 1.667, 23.295], [9.045, 9.566, 17.746], [3.959, 3.792, 20.087], [0.437, 0.374, 23.665], [5.704, 2.649, 19.814], [10.165, 7.202, 18.09], [2.187, 7.977, 19.585], [7.715, 6.971, 19.445], [10.184, 1.656, 18.204], [6.913, 5.996, 16.589], [7.442, 5.624, 23.683], [9.194, 6.922, 23.304], [3.942, 2.814, 23.725], [3.946, 4.258, 22.199], [2.193, 0.419, 21.712], [4.992, 1.596, 16.536], [3.945, 5.624, 23.674], [4.244, 3.959, 15.01], [6.618, 3.378, 15.691], [2.314, 5.634, 14.408], [1.17, 7.32, 13.678], [4.634, 8.424, 13.454], [0.526, 4.91, 17.626], [1.722, 2.893, 14.532], [1.668, 7.8, 10.414], [9.596, 9.877, 15.232], [5.707, 3.855, 18.1], [4.851, 6.508, 14.424], [6.097, 7.634, 12.126], [0.156, 9.016, 12.462], [2.938, 3.828, 12.647], [6.493, 8.527, 14.911], [2.111, 1.871, 19.473], [5.29, 6.341, 18.848], [8.274, 8.33, 13.366]]}, "run_times": ["melt and quench of 2 cells with the learned potential PET-MAD, 64 runs (161 atoms): 2,335 to 5,266 s each on 4 vCPUs (AMD EPYC, Intel Xeon).", "r²SCAN relaxation, 128 runs (161 atoms): 110 to 1,275 s each on 16 vCPUs (AMD EPYC, Intel Xeon).", "HSE06 single point, 4 runs (161 atoms): 382 to 676 s each on 16 vCPUs (AMD EPYC)."]}